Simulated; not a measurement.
{"formula": "Hf2ZrGa4", "space_group": "I4/mmm", "property": "orbital make-up of the electronic states", "method": {"name": "r²SCAN, with Löwdin's projections of the states", "program": "our DFT code", "known_error": "In our tests on 61 crystals, our DFT code and VASP agreed within 0.05 eV on a centre and 1 point on a share nine times in ten, but another choice of orbitals often changes a share by 10 to 60% of itself, and typically moves a centre by 0.1 eV, or by 0.3 for an early metal's d and 0.7 for a metal's p."}, "notes": ["Our DFT code projects the states on free atoms' orbitals, made orthogonal by Löwdin's method, and our own script averages over energy, so counts and shares are approximate.", "A shell's centre is the mean energy of the middle 80% of its filled states, over all its element's atoms, and its marks are the means around their 10% and 90% points. Its count includes its share of the bonds, so a formally empty shell has one too.", "Energies are from the Fermi level, and states are counted down to −17 eV. A shell may have gaps between its marks, so its centre is a mean and needn't be a level. Weight in a distant band can pull a mark far out, and the centre too.", "Densities of states are of both spins, and are converged to about 5%, except beside narrow peaks and in dips. Those at the Fermi level are averaged over about 0.1 eV, so beside a steep edge they take in its tail.", "The rest of the states lies in shells that aren't named, such as most elements' outer s, or in no orbital, as between the atoms. Most metals' empty p shells aren't projected on, so their neighbours' counts and shares take in part of that weight.", "These states are calculated without spin–orbit coupling, which would split Hf 5d."], "values": {"filled_shells": {"Hf 5d": {"electrons_per_atom": 3.2, "centre_eV": -2.21, "lower_mark_eV": -6.2, "upper_mark_eV": -0.3}, "Zr 4d": {"electrons_per_atom": 2.9, "centre_eV": -1.5, "lower_mark_eV": -5.3, "upper_mark_eV": -0.3}, "Ga 4s": {"electrons_per_atom": 1.0, "centre_eV": -6.93, "lower_mark_eV": -9.6, "upper_mark_eV": -3.2}, "Ga 4p": {"electrons_per_atom": 2.2, "centre_eV": -3.15, "lower_mark_eV": -7.5, "upper_mark_eV": -0.9}}, "states_at_the_fermi_level_per_eV_per_atom": 0.49, "mean_states_per_eV_per_atom_in_ranges_from_the_fermi_level": {"−1.5 to 0 eV": 0.61, "−0.3 to 0 eV": 0.58, "0 to 0.3 eV": 0.43, "0 to 1.5 eV": 0.37}, "shares_at_the_fermi_level_percent": {"Hf 5d": 51, "Zr 4d": 27, "Ga 4p": 18, "Ga 4s": 1, "the rest": 3}, "states_at_the_fermi_level_per_eV_per_atom_of_its_element": {"Hf 5d": 0.87, "Zr 4d": 0.92, "Ga 4s": 0.009, "Ga 4p": 0.16}}, "structure": {"cell": {"a": 6.63, "c": 5.834}, "sites": [["Hf", "4d", 0, 0.5, 0.25], ["Zr", "2a", 0, 0, 0], ["Ga", "8h", 0.3065, 0.3065, 0]], "relaxed_in": "r²SCAN", "starting_structure": "a calculated one from the Alexandria database"}, "ground_state": {"method": "r²SCAN", "program": "our DFT code", "energy_above_hull_meV_per_atom": 108, "magnetic_order": "none"}, "notes_on_the_results": {"notes": ["Within 1.5 eV of the Fermi level the density of states, per eV and atom and averaged over about 0.1 eV, is highest (0.75) at −0.65 eV. Within 1.5 eV of the Fermi level it is lowest (0.22) at +0.70 eV."]}, "run_times": {"this_property": ["Our DFT code, r²SCAN single point with density of states (7 atoms, 8×8×8 k-mesh, 15×15×15 k-mesh for the density of states): 10 s on 16 vCPUs (AMD EPYC)."]}}